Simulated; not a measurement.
{"formula": "ScAl7N8", "space_group": "Cm", "property": "a dopant's or impurity's charge states, levels and formation energy", "of": {"defect": "interstitial Na"}, "series": ["Guests between the atoms in ScAl7N8 (Cm)", "Na between the atoms in different crystals"], "results": {"r²SCAN": {"method": {"name": "r²SCAN supercell at one k-point, searched from several starting structures in PBEsol, corrected for its size, and set against HSE06's band edges, with the energies of the states that are stable or nearly so from a larger supercell of 128 atoms", "program": "VASP 6.6.1 for the supercells and the alignment of the band edges, and our DFT code for the host's permittivities, gap in HSE06 and competing phases, with our own scripts for the search, the relaxations and the size correction", "known_error": "As it's run here, against 10 measured levels of interstitials (all in Si or Ge), this method was 0.08 eV off on average, or 7% of the gap (18% at worst), where guessing mid-gap is 27% off. Any that it didn't find in the gap (2) count as at its edge. That passed our mark. The tests of the method as it's run here weren't blind: the calculation, and our rules for which values count, were refined after results on those cases had been seen, though nothing was fitted to them. Formation energies were checked only for 8 interstitial 3d metals in Si, and were 0.43 eV (16%) from measured ones on average, and mostly too low.", "formation_energies": "They are VASP's, all raised by 0.06 eV, which is our DFT code's difference from it on single points at a charge of +1, each with its own elements. That is because VASP's PAW files here are lighter."}, "values": {"host_band_gap_in_HSE06_eV": 5.35, "stable_charges": [1, 0], "further_charges_may_be_stable": true, "transition_levels": [{"charges": "+1/0", "rests_on": "the carrier's orbital in the distorted cell without it, which avoids self-interaction", "above_valence_band_eV": 4.69, "below_conduction_band_eV": 0.66, "kind": "electron localised at the defect"}], "formation_energy_with_fermi_level_at_valence_band_top_eV": {"+1": 0.67, "0": 5.36, "-1": 11.19, "-2": 16.58}, "formation_energy_with_fermi_level_in_mid_gap_eV": 3.35, "growth_for_these_energies": {"favours_the_defect": "most", "chemical_potentials_from_elements_at_0_K_eV": {"Na": 0.0}, "in_equilibrium_with": ["elemental Na"]}, "unpaired_electrons": {"+1": 0, "0": 1}, "capture_of_a_carrier": {"charge_before": 0, "captures": "hole", "zero_phonon_line_eV": 4.69, "relaxation_energy_eV": 0.65, "mean_phonon_energy_meV": 87, "huang_rhys_factor": 7.5, "classical_barrier_to_nonradiative_capture_eV": 6.24, "emission_peak_if_radiative_eV": 4.04, "emission_width_at_300_K_eV": 0.58}}, "bader_charges": {"method": "Bader's partition of r²SCAN's density in our DFT code, on VASP's structures and spins, in units of e. They are usually much smaller than formal charges.", "by_the_cell's_charge": {"+1": {"guest": 0.78, "nearest_neighbours": [{"element": "Al", "count": 5, "mean_charge": 2.49, "in_the_perfect_crystal": 2.5}, {"element": "N", "count": 5, "mean_charge": -2.4, "in_the_perfect_crystal": -2.43}]}}}, "second_code": {"method": "Our DFT code repeated the stable states in r²SCAN as single points on VASP's structures and spins, with its own PAW files and its own energies of the elements. It then searched each for a lower electronic state, with the spin free and the atoms held. The structures, the band edges, any change in a larger supercell and any hydrogen-like estimate are taken from the first calculation, so those aren't checked. For a localised carrier only the closed shell at its structure was repeated, since its energy is taken from that.", "levels_above_valence_band": {"(+1/0)": {"VASP_eV": 4.69, "dft_eV": 4.69, "difference_as_percent_of_the_gap": 0.0}}, "formation_energy_from_the_elements_in_mid_gap": {"VASP_eV": 3.29, "dft_eV": 3.35, "difference_as_percent": 1.8}, "search_by_charge": {"+1": "It found no state more than 0.05 eV lower."}}}, "HSE06": {"method": {"name": "HSE06 supercell at one k-point, with the atoms relaxed from where r²SCAN left them after a search in PBEsol, and corrected for its size, with r²SCAN's changes of energy in a larger supercell of 128 atoms", "program": "Our DFT code, after the semilocal runs in VASP 6.6.1, with our own scripts for the search, the relaxations and the size correction", "known_error": "As it's run here, against 9 measured levels of interstitials (all in Si or Ge), this method was 0.13 eV off on average, or 12% of the gap (28% at worst), where guessing mid-gap is 26% off. Any that it didn't find in the gap (2) count as at its edge. That missed our pass mark, since it lacked over a fifth of the levels. It gave no value for 1 more. The tests of the method as it's run here weren't blind: the calculation, and our rules for which values count, were refined after results on those cases had been seen, though nothing was fitted to them."}, "values": {"host_band_gap_eV": 5.35, "stable_charges": [1, 0], "further_charges_may_be_stable": true, "transition_levels": [{"charges": "+1/0", "above_valence_band_eV": 5.0, "below_conduction_band_eV": 0.35}], "capture_of_a_carrier": {"charge_before": 0, "captures": "hole", "zero_phonon_line_eV": 5.0, "relaxation_energy_eV": 1.14, "mean_phonon_energy_meV": 69, "huang_rhys_factor": 16.7, "classical_barrier_to_nonradiative_capture_eV": 3.24, "emission_peak_if_radiative_eV": 3.85, "emission_width_at_300_K_eV": 0.71}}}, "DD-RSH-CAM": {"method": {"name": "DD-RSH-CAM supercell at one k-point, with the atoms relaxed from where r²SCAN left them after a search in PBEsol, and corrected for its size, with r²SCAN's changes of energy in a larger supercell of 128 atoms", "program": "Our DFT code, after the semilocal runs in VASP 6.6.1, with our own scripts for the search, the relaxations and the size correction", "known_error": "As it's run here, against 9 measured levels of interstitials (all in Si or Ge), this method was 0.23 eV off on average, or 20% of the gap (54% at worst), and mostly too high, where guessing mid-gap is 26% off. Any that it didn't find in the gap (2) count as at its edge. That missed our pass mark, since it lacked over a fifth of the levels. It gave no value for 1 more. The tests of the method as it's run here weren't blind: the calculation, and our rules for which values count, were refined after results on those cases had been seen, though nothing was fitted to them."}, "values": {"host_band_gap_eV": 6.0, "stable_charges": [1, 0], "further_charges_may_be_stable": true, "transition_levels": [{"charges": "+1/0", "above_valence_band_eV": 5.56, "below_conduction_band_eV": 0.44}], "capture_of_a_carrier": {"charge_before": 0, "captures": "hole", "zero_phonon_line_eV": 5.56, "relaxation_energy_eV": 1.16, "mean_phonon_energy_meV": 70, "huang_rhys_factor": 16.6, "classical_barrier_to_nonradiative_capture_eV": 4.16, "emission_peak_if_radiative_eV": 4.4, "emission_width_at_300_K_eV": 0.72}}}}, "agreement": "The functionals r²SCAN, HSE06 and DD-RSH-CAM agree that this defect can turn positive (a donor level), and that it is stable at a charge of +1 and 0. A level counts here however deep it is, and needn't dope the crystal. Further charges may be stable in each. The one level that can be compared is (+1/0): r²SCAN, HSE06 and DD-RSH-CAM put it 88%, 93% and 93% of the way up their gaps, and differ by 5% of the gap. These results aren't independent: the hybrids start from r²SCAN's structures and spins, or from each other's, and try no other charge, and r²SCAN takes HSE06's band edges.", "formation_energy_from_the_elements_in_mid_gap": {"about": "The guest comes from its element at 0 K, and any atom that it replaces returns to its own, so no compound limits their chemical potentials. The Fermi level is in the middle of HSE06's gap, and each method has its own lowest charge there. The elements have r²SCAN's structures and magnetic orders in each method, but for weak moments and moves worth under 0.05 eV, and any change that r²SCAN found in a larger supercell is added in each. Unless it's noted otherwise, the r²SCAN and rev-vdW-DF2 values are VASP's, shifted by our DFT code's difference from it on single points in r²SCAN. The HSE06 value comes from the same code and supercells as its levels, with no dispersion forces. The rev-vdW-DF2 value comes from single points in VASP on r²SCAN's structures and spins, at each charge within 0.5 eV of the lowest in r²SCAN. HSE06's and rev-vdW-DF2's formation energies haven't been checked against measurements.", "r²SCAN": {"program": "VASP, shifted towards our DFT code", "charge": 1, "energy_eV": 3.35}, "HSE06": {"program": "our DFT code", "charge": 1, "energy_eV": 3.44, "by_charge_with_fermi_level_at_valence_band_top_eV": {"+1": 0.77, "0": 5.77}}, "rev-vdW-DF2": {"program": "VASP, shifted towards our DFT code", "charge": 1, "energy_eV": 3.69}, "agreement": {"on_the_sign": "they agree", "spread_eV": 0.34, "spread_as_percent_of_the_mean_size": 10}}, "explaining_quantities": {"about": "These are for the first supercell, and the charges that came out stable, except those whose energy is only an estimate. Each functional relaxes from the last one's structure, and stops once it's predicted to gain under 8 meV more (16 in r²SCAN, after its first step), so distances may be a few hundredths of an Å off its own minimum, or still the last one's. One k-point can split bonds that should be equal, by as much as 6% for a soft centre in a narrow gap, and so a splitting of that size doesn't show a real distortion. A guest's move off its site may be false too. Orbitals are Kohn–Sham ones at the supercell's one k-point, which misses the band edges, and count from that functional's own valence-band top with no correction for the cell's charge, so they aren't transition levels. The nearest atoms needn't all be bonded.", "host_band_edges_on_r²SCAN's_structure_with_the_mean_potentials_aligned": {"r²SCAN": {"valence_band_top_eV": 0.0, "conduction_band_bottom_eV": 4.67}, "HSE06": {"valence_band_top_eV": -0.62, "conduction_band_bottom_eV": 4.72}}, "host_static_permittivity_in_r²SCAN_principal_values": [8.4, 8.5, 10.1], "r²SCAN": {"moments_and_shares": "within VASP's atomic spheres", "by_charge": {"+1": {"nearest_atoms_Å": {"N": [2.12, 2.27, 2.27, 2.29, 2.29], "Al": [2.39, 2.39, 2.39, 2.51, 2.51]}, "largest_move_of_a_host_atom_Å": 1.02, "the_cell's_moment_μB": 0, "highest_filled_orbital": {"eV": 0.15, "percent_on_the_guest": 1}, "lowest_empty_orbital": {"eV": 4.97, "percent_on_the_guest": 0}}, "0": {"nearest_atoms_Å": {"N": [2.11, 2.26, 2.26, 2.26, 2.26, 2.61], "Al": [2.38, 2.38, 2.39, 2.52, 2.52]}, "largest_move_of_a_host_atom_Å": 0.98, "percent_of_the_trapped_carrier_on_the_guest": 0}}}, "HSE06": {"moments_and_shares": "Hirshfeld's and Voronoi's, in our DFT code", "by_charge": {"+1": {"nearest_atoms_Å": {"N": [2.12, 2.27, 2.27, 2.29, 2.29], "Al": [2.39, 2.41, 2.41, 2.51, 2.51]}, "largest_move_of_a_host_atom_Å": 1.02, "the_cell's_moment_μB": 0, "highest_filled_orbital": {"eV": 0.13, "percent_on_the_guest": 2}, "lowest_empty_orbital": {"eV": 5.9, "percent_on_the_guest": 0}}, "0": {"nearest_atoms_Å": {"N": [2.14, 2.25, 2.28, 2.32, 2.33], "Al": [2.36, 2.43, 2.44, 2.48, 2.53]}, "largest_move_of_a_host_atom_Å": 0.93, "the_cell's_moment_μB": 1, "moment_on_the_guest_μB": 0.04, "highest_filled_orbital": {"eV": 4.19, "percent_on_the_guest": 5}, "lowest_empty_orbital": {"eV": 5.79, "percent_on_the_guest": 3}}}}, "DD-RSH-CAM": {"moments_and_shares": "Hirshfeld's and Voronoi's, in our DFT code", "by_charge": {"+1": {"nearest_atoms_Å": {"N": [2.12, 2.27, 2.27, 2.29, 2.29], "Al": [2.4, 2.41, 2.41, 2.51, 2.51]}, "largest_move_of_a_host_atom_Å": 1.02, "the_cell's_moment_μB": 0, "highest_filled_orbital": {"eV": 0.11, "percent_on_the_guest": 2}, "lowest_empty_orbital": {"eV": 6.77, "percent_on_the_guest": 2}}, "0": {"nearest_atoms_Å": {"N": [2.14, 2.25, 2.27, 2.31, 2.34], "Al": [2.36, 2.43, 2.44, 2.48, 2.53]}, "largest_move_of_a_host_atom_Å": 0.93, "the_cell's_moment_μB": 1, "moment_on_the_guest_μB": 0.04, "highest_filled_orbital": {"eV": 4.42, "percent_on_the_guest": 5}, "lowest_empty_orbital": {"eV": 6.64, "percent_on_the_guest": 3}}, "-1": {"is_settled": false, "nearest_atoms_Å": {"N": [2.15, 2.23, 2.27, 2.33, 2.35], "Al": [2.34, 2.43, 2.45, 2.47, 2.54]}, "largest_move_of_a_host_atom_Å": 0.86, "the_cell's_moment_μB": 0, "highest_filled_orbital": {"eV": 4.18, "percent_on_the_guest": 4}, "lowest_empty_orbital": {"eV": 6.72, "percent_on_the_guest": 1}}, "-2": {"is_settled": false, "nearest_atoms_Å": {"N": [2.13, 2.27, 2.3, 2.38, 2.45], "Al": [2.4, 2.48, 2.5, 2.56], "Sc": [2.5]}, "largest_move_of_a_host_atom_Å": 0.99, "the_cell's_moment_μB": 1, "moment_on_the_guest_μB": 0.01, "highest_filled_orbital": {"eV": 4.39, "percent_on_the_guest": 1}, "lowest_empty_orbital": {"eV": 6.63, "percent_on_the_guest": 2}}}}}, "structure": {"host": {"relaxed_in": "r²SCAN", "relaxed_by": "our DFT code", "cell": {"a": 10.037, "b": 6.322, "c": 7.426, "beta": 132.42}, "sites": [["Sc", "2a", 0, 0, 0], ["Al", "2a", 0.0914, 0, 0.6677], ["Al", "2a", 0.5068, 0, 0.0055], ["Al", "2a", 0.5827, 0, 0.6645], ["Al", "4b", 0.2545, 0.253, 0.5017], ["Al", "4b", 0.3413, 0.2476, 0.1728], ["N", "2a", 0.2063, 0, 1.0004], ["N", "2a", 0.2828, 0, 0.6684], ["N", "2a", 0.7005, 0, 0.0034], ["N", "2a", 0.7621, 0, 0.6476], ["N", "4b", 0.0329, 0.2643, 0.1804], ["N", "4b", 0.4455, 0.2523, 0.5034]], "starting_structure": "an ordered model of a disordered alloy, made by putting other elements into a structure from the Materials Project or the Crystallography Open Database and relaxing it with the learned potential PET-OMat"}, "defect_in_r²SCAN": {"supercell_vectors_Å": [[-5.012, 6.322, 5.48], [5.012, 6.322, -5.48], [-5.026, 6.322, -5.484]], "the_16_nearest_atoms_from_the_guest_by_charge_Å": {"+1": [["N", 1.64, 0.0, -1.34], ["N", -1.67, -1.49, -0.35], ["N", -1.67, 1.5, -0.35], ["N", 0.99, -1.57, 1.34], ["N", 0.99, 1.57, 1.34], ["Al", -1.92, 0.0, -1.42], ["Al", -1.0, -1.64, 1.43], ["Al", -1.0, 1.64, 1.43], ["Al", 1.83, -1.66, -0.43], ["Al", 1.83, 1.67, -0.43], ["N", -1.54, 0.0, 2.16], ["Al", 1.65, 0.0, 2.3], ["Sc", -0.93, -3.1, -1.36], ["Sc", -0.93, 3.11, -1.36], ["N", 1.16, -3.14, -1.36], ["N", 1.16, 3.14, -1.36]], "0": [["N", 1.57, 0.0, -1.4], ["N", -1.65, -1.49, -0.38], ["N", -1.65, 1.49, -0.39], ["N", 0.98, 1.57, 1.3], ["N", 0.99, -1.57, 1.3], ["Al", -0.99, 1.66, 1.39], ["Al", -1.0, -1.66, 1.39], ["Al", -1.87, 0.0, -1.49], ["Al", 1.83, 1.65, -0.5], ["Al", 1.84, -1.65, -0.5], ["N", -1.54, 0.0, 2.11], ["Al", 1.66, 0.0, 2.24], ["Sc", -0.92, -3.09, -1.4], ["Sc", -0.92, 3.09, -1.41], ["N", 1.16, 3.14, -1.42], ["N", 1.16, -3.14, -1.42]]}}}, "notes": {"on all the methods": ["Charges from +1 to −3 were calculated, in a supercell of 64 atoms whose images lie 9.8 Å apart. There, at one mean-value k-point, away from Γ, VASP relaxed 134 defect structures with PBEsol, and then, with r²SCAN, the best at each charge that the defect held. A relaxation stops, often at its first step in the second functional, once it is predicted to gain under 4 meV more in the first or 8 meV in the second (16 after its first step), and that gain is counted. One that runs out of steps may have up to 50 meV left. The size correction (after Kumagai and Oba) uses a static permittivity of 8.4 to 10.1 by axis. Of the structures in PBEsol, 60 began from random places, at charges of +1, 0, −1, −2 and −3. Where PBEsol left other forms near the best there, the lowest few were relaxed in r²SCAN too. Last, four in PBEsol began from the best structure of a nearby charge. That stage, with its finds carried to nearby charges, lowered the first supercell's own state by 0.75 eV at +1, 0.55 eV at 0 and 0.21 eV at −1.", "Only its likeliest places and some random ones were calculated, so a lower one may have been missed.", "A guest that takes a host atom's site, and leaves that atom between the others, can count as this defect too, but the search often misses such forms. The values aren't compared with those of the two as separate defects, which may cost less.", "Only the nearest neighbours are listed, so longer bonds may be left out.", "Every value leaves out spin–orbit coupling, which in r²SCAN hardly changes the host's gap.", "The host was relaxed with its symmetry kept. On a coarser k-mesh that both codes took, VASP's gap with the supercell's PAW files differs from our DFT code's in HSE06 by −0.011 eV (−0.2%), and in DD-RSH-CAM by −0.051 eV (−0.8%). The conduction-band bottom is set by our DFT code's gap, so depths below it from VASP's cells would change by as much against VASP's own.", "DD-RSH-CAM's share of exact exchange comes from the electronic permittivity in r²SCAN, and wasn't made self-consistent. Fitted to the screening in the random-phase approximation on r²SCAN's bands, its inverse range is 1.42 Å⁻¹.", "The search can still miss a lower structure. In 91 settled defects of a random sample, twelve further random starting structures at each charge that they held lowered the least energy at some Fermi level by over 0.1 eV in 11, in r²SCAN's first supercell. The median of those falls was 0.4 eV (17% of the gap), and the largest 1.9 eV. Counting unstable charges too, 27 of 424 states fell by over 0.1 eV. This record's values include no such further random structures.", "At a charge of −1, the stage with random starts replaced the search's earlier state, for a gain of under 0.5 eV. That earlier state didn't go on to any larger supercell or hybrid, where it could be the lower. ", "To scale any error here, 0.1 eV is 1.9% of this crystal's gap in HSE06. The tests and other runs of ours that the methods' notes cite mostly used earlier builds of the programs."], "on r²SCAN": ["Aligned by the mean electrostatic potential, HSE06's valence-band top lies 0.62 eV below r²SCAN's, and its conduction-band bottom 0.05 eV above r²SCAN's, whose gap is 4.67 eV with the supercell's settings. Unless it is said below, a deep level stays put while those edges move, so its depth changes by that edge's shift.", "With r²SCAN, VASP also relaxed the states that are stable or nearly so in a larger supercell, of 128 atoms whose images lie 11.9 Å apart, and corrected them likewise. That changed their energies by +0.18 eV at +1, +0.13 eV at 0 with the electron trapped, +0.26 eV at 0 with the electron trapped in another way and +0.38 eV at −1. The results include those changes, while the structures are the first cell's. Any other charge takes the change of the nearest one that was repeated without a trapped carrier. Counting from the valence-band top, the first cell alone gave (+1/0) at 4.71 eV. A still larger cell might move the formation energy by up to as much again, either way.", "At the level (+1/0) the electron is localised on a single Sc (one with 5 N neighbours). Its energy is taken from the orbital that it fills, in the distorted cell with that orbital empty, since r²SCAN would spread it out, and moves with the conduction-band bottom from r²SCAN to HSE06. It isn't known whether the defect can turn negative, since no starting structure put a second electron into the first one's distortion.", "At a charge of +1, it has 5 N at 2.12 to 2.29 Å and 5 Al at 2.39 to 2.51 Å, and one Al atom has moved 1.0 Å away from it. At a charge of 0 the defect has the localised electron. 83% of its orbital is on one Sc. The Sc's 5 bonds to N, of 2.04 to 2.30 Å, lengthen by between 0.02 and 0.09 Å.", "At a charge of 0 the defect can capture a hole from the valence-band top, which frees 4.69 eV. The atoms then move, by 0.9 amu^½ Å in mass-weighted distance, and give 0.65 eV to phonons, so the emission peaks at 4.04 eV. That relaxation includes its change of +0.12 eV from the first supercell to the larger one in r²SCAN. Of the first supercell's 0.53 eV, 0.19 eV is the correction for the cell's size, mostly for the ions' polarisation beyond it. The motion and its forces are only those within the cell. By the forces that set off that motion, the phonons' mean energy is 87 meV, and so the Huang–Rhys factor is 7.5. That makes the band 0.56 eV wide at half its height in the cold, and 0.58 eV at 300 K. The two states' parabolas cross 6.2 eV up, which is the classical barrier to capture without light. Any error in HSE06's gap passes into these energies. Stiff modes rule the phonons' mean energy, so the Huang–Rhys factor is a lower bound. The hole is taken from its band's edge, though by this method it first traps itself in this crystal, by 0.40 eV, which would lower the zero-phonon line by as much. In our tests of an earlier version of this method in GaN, emission peaks were 0.15 to 0.9 eV too low, or 4 to 26% of its gap.", "With the Fermi level at the valence-band top, the formation energy is 22.42 eV at a charge of −3. By these runs that charge is never stable, and in a larger cell the defect may not keep it.", "HSE06 often makes so wide a gap too narrow, by a few tenths of an eV or, in the widest, by over 2 eV, so levels may lie further from one edge or both than is given, and one just inside the true gap may be missed. The edges' error also passes into the formation energies of charged states, and of those with a shallow or localised carrier.", "The chemical potentials rest on energies at 0 K in r²SCAN, by our DFT code, of the elements, the host and any competing phases, each relaxed within its symmetry and searched for lower magnetic states in small cells. Those phases were picked from lists of known and predicted crystals by earlier calculations and learned potentials' estimates, so one may have been missed. Unmeasured cells that seem to be only the host with a little of the guest weren't counted."], "on HSE06": ["Our DFT code then relaxed the perfect cell and seven of the defect's structures in HSE06, on the same lattice. The perfect cell's atoms moved by up to 0.01 Å, which gained 0.01 eV, and the defect's structures were given the same moves beforehand. The valence-band top and the gap of 5.35 eV are HSE06's by our DFT code for the crystal's own cell, whose atoms were relaxed likewise, but on a k-mesh and with its symmetry kept. That hardly changed the gap.", "At each structure's end our DFT code searched for a lower electronic state, with the net spin free. The atoms were held in that search, so it can miss a state that is lower only once they have moved. For the states that count it found none more than 0.03 eV lower.", "With r²SCAN, VASP also relaxed the states that are stable or nearly so in a larger supercell, of 128 atoms whose images lie 11.9 Å apart, and corrected them likewise. That changed their energies by +0.18 eV at +1, +0.13 eV at 0 and +0.38 eV at −1. HSE06 wasn't run in that cell, and its energies at those charges are given the same changes. Any other charge takes the change of the nearest one that was repeated without a trapped carrier. Where its own electron is spread and not trapped, that state takes the change of the one without it.", "As the Fermi level rises through the gap, the defect's charge goes from +1 to 0. (+1/0) lies 5.00 eV above the valence-band top and 0.35 eV below the conduction-band bottom. No negative state was found to be stable in the gap (but no starting structure put a second electron into the first one's distortion).", "Counting from the valence-band top, the study from r²SCAN's energies, in the same gap, has (+1/0) at 4.69 eV. That study's energy at a charge of 0 isn't plain r²SCAN's, whose self-interaction tends to spread a carrier. The trapped electron's energy is taken from its orbital, as calculated in the same structure without that carrier.", "At a charge of +1, it has 5 N at 2.12 to 2.29 Å and 5 Al at 2.39 to 2.51 Å, and one Al atom has moved 1.0 Å away from it. At a charge of 0, with one unpaired electron and 55% of the atoms' spin on one Sc, two Al and one N, it has 5 N at 2.14 to 2.33 Å and 5 Al at 2.36 to 2.53 Å, and one Al atom has moved 0.9 Å away from it.", "At a charge of −3 it can rearrange, but the best such structure that was found misses being stable by 0.40 eV where it comes nearest: it has 4 N at 2.20 to 2.48 Å, 3 Al at 2.44 to 2.52 Å and 1 Sc at 2.56 Å, and one Al atom has moved 1.2 Å away from it.", "The defect's own relaxation in HSE06 gained 0.01 eV at +1, 0.01 eV at 0, 0.02 eV at −1, 0.02 eV at −2 and 0.02 eV at −3. With self-interaction taken out, the study in r²SCAN traps an electron 0.66 eV from the conduction-band bottom, at a charge of 0. Methods can differ by half an eV or more on such a carrier, even on one structure.", "At a charge of 0 the defect can capture a hole from the valence-band top, which frees 5.00 eV. The atoms then move, by 1.8 amu^½ Å in mass-weighted distance, and give 1.14 eV to phonons, so the emission peaks at 3.85 eV. Of that relaxation, 0.26 eV is the correction for the cell's size, mostly for the ions' polarisation beyond it. The motion and its forces are only those within the cell. By the forces that set off that motion, the phonons' mean energy is 69 meV, and so the Huang–Rhys factor is 17. That makes the band 0.66 eV wide at half its height in the cold, and 0.71 eV at 300 K. The two states' parabolas cross 3.2 eV up, which is the classical barrier to capture without light. Any error in HSE06's gap passes into these energies. Stiff modes rule the phonons' mean energy, so the Huang–Rhys factor is a lower bound. This hybrid's light, as it's calculated here, wasn't checked against measurement.", "HSE06 often makes so wide a gap too narrow, by a few tenths of an eV or, in the widest, by over 2 eV, so levels may lie further from one edge or both than is given, and one just inside the true gap may be missed."], "on DD-RSH-CAM": ["Our DFT code then relaxed the perfect cell and seven of the defect's structures in DD-RSH-CAM, on the same lattice. The perfect cell's atoms moved by up to 0.01 Å, which gained 0.01 eV, and the defect's structures were given the same moves beforehand. The valence-band top and the gap of 6.00 eV are DD-RSH-CAM's by our DFT code for the crystal's own cell, whose atoms were relaxed likewise, but on a k-mesh and with its symmetry kept. That hardly changed the gap. DD-RSH-CAM's share of exact exchange falls from 100% at short range to 22% at long range, which is the inverse of the crystal's electronic permittivity, and is half way between at 0.3 Å.", "A charge more negative than 0 would be unusual for this defect, and isn't counted.", "At each structure's end our DFT code searched for a lower electronic state, with the net spin free. The atoms were held in that search, so it can miss a state that is lower only once they have moved. For the states that count it found none more than 0.03 eV lower.", "With r²SCAN, VASP also relaxed the states that are stable or nearly so in a larger supercell, of 128 atoms whose images lie 11.9 Å apart, and corrected them likewise. That changed their energies by +0.18 eV at +1, +0.13 eV at 0 and +0.38 eV at −1. DD-RSH-CAM wasn't run in that cell, and its energies at those charges are given the same changes. Any other charge takes the change of the nearest one that was repeated without a trapped carrier. Where its own electron is spread and not trapped, that state takes the change of the one without it.", "As the Fermi level rises through the gap, the defect's charge seems to go from +1 to 0, then −1, then −2. (+1/0) lies 5.56 eV above the valence-band top and 0.44 eV below the conduction-band bottom. (0/−1) isn't settled, and came out 5.95 eV above the valence-band top and 0.06 eV below the conduction-band bottom. (−1/−2) isn't settled, and came out 5.97 eV above the valence-band top and 0.03 eV below the conduction-band bottom.", "Counting from the valence-band top, the study from r²SCAN's energies, in HSE06's gap of 5.3 eV, has (+1/0) at 4.69 eV. That puts (+1/0) 0.66 eV below HSE06's conduction-band bottom. That study's energy at a charge of 0 isn't plain r²SCAN's, whose self-interaction tends to spread a carrier. The trapped electron's energy is taken from its orbital, as calculated in the same structure without that carrier.", "At a charge of +1, it has 5 N at 2.12 to 2.29 Å and 5 Al at 2.40 to 2.51 Å, and one Al atom has moved 1.0 Å away from it. At a charge of 0, with one unpaired electron and 53% of the atoms' spin on one Sc, two Al and one N, it has 5 N at 2.14 to 2.34 Å and 5 Al at 2.36 to 2.53 Å, and one Al atom has moved 0.9 Å away from it. At a charge of −1, it has 5 N at 2.15 to 2.35 Å and 5 Al at 2.34 to 2.54 Å, and one Al atom has moved 0.9 Å away from it. At a charge of −2, with one unpaired electron and 42% of the atoms' spin on one Sc and one Al, it has 5 N at 2.13 to 2.45 Å, 4 Al at 2.40 to 2.56 Å and 1 Sc at 2.50 Å, and one Al atom has moved 1.0 Å away from it.", "At a charge of −3 it can rearrange, but the best such structure that was found misses being stable by 0.25 eV where it comes nearest: it has 4 N at 2.20 to 2.48 Å, 3 Al at 2.43 to 2.52 Å and 1 Sc at 2.58 Å, and one Al atom has moved 1.2 Å away from it.", "The defect's own relaxation in DD-RSH-CAM gained 0.01 eV at +1, 0.01 eV at 0, 0.02 eV at −1, 0.03 eV at −2 and 0.04 eV at −3. With self-interaction taken out, the study in r²SCAN traps an electron 0.66 eV from the conduction-band bottom, at a charge of 0. Methods can differ by half an eV or more on such a carrier, even on one structure.", "At a charge of 0 the defect can capture a hole from the valence-band top, which frees 5.56 eV. The atoms then move, by 1.8 amu^½ Å in mass-weighted distance, and give 1.16 eV to phonons, so the emission peaks at 4.40 eV. Of that relaxation, 0.26 eV is the correction for the cell's size, mostly for the ions' polarisation beyond it. The motion and its forces are only those within the cell. By the forces that set off that motion, the phonons' mean energy is 70 meV, and so the Huang–Rhys factor is 17. That makes the band 0.67 eV wide at half its height in the cold, and 0.72 eV at 300 K. The two states' parabolas cross 4.2 eV up, which is the classical barrier to capture without light. Any error in DD-RSH-CAM's gap passes into these energies. Stiff modes rule the phonons' mean energy, so the Huang–Rhys factor is a lower bound. This hybrid's light, as it's calculated here, wasn't checked against measurement.", "That near the conduction-band bottom, and at so high a charge, (−1/−2) may not lie in the gap at all, given the error of the correction for the cell's size. At a charge of −1 or −2 the defect has more electrons than its kind usually holds. The extra electrons may be trapped on the host's atoms beside it, and no run shows whether they would be lower if trapped far away.", "No starting structure put a second electron into the first one's distortion, so a state with two may lie lower than any here, which would deepen its level or add one."]}, "run_times": ["HSE06 single point, with a search for lower states, in our DFT code, 2 runs (64 to 65 atoms): 120 to 269 s each on 8 vCPUs (Intel Xeon).", "HSE06 relaxation, with a search for lower states, in our DFT code, 8 runs (64 to 65 atoms): 90 to 2,197 s each on 8 vCPUs (AMD EPYC, Intel Xeon).", "HSE06 band edges of the host in our DFT code (16 atoms): 15 s on 16 vCPUs (AMD EPYC).", "HSE06 relaxation of the host's own cell in our DFT code (16 atoms): 73 s on 8 vCPUs (Intel Xeon).", "HSE06 band edges of the host in our DFT code (16 atoms): 43 s on 8 vCPUs (AMD EPYC).", "DD-RSH-CAM single point, with a search for lower states, in our DFT code, 2 runs (64 to 65 atoms): 78 to 397 s each on 8 vCPUs (AMD EPYC, Intel Xeon).", "DD-RSH-CAM relaxation, with a search for lower states, in our DFT code, 8 runs (64 to 65 atoms): 223 to 1,593 s each on 8 vCPUs (Intel Xeon).", "DD-RSH-CAM band edges of the host in our DFT code (16 atoms): 23 s on 16 vCPUs (AMD EPYC).", "DD-RSH-CAM relaxation of the host's own cell in our DFT code (16 atoms): 127 s on 8 vCPUs (Intel Xeon).", "DD-RSH-CAM band edges of the host in our DFT code (16 atoms): 192 s on 8 vCPUs (Intel Xeon).", "HSE06 single point of a reference in our DFT code (1 atoms): 16 s on 8 vCPUs (AMD EPYC).", "r²SCAN single point, with a search for lower states, in our DFT code, 3 runs (64 to 65 atoms): 32 to 123 s each on 8 vCPUs (Intel Xeon).", "r²SCAN single point of a reference in our DFT code (1 atoms): 2 s on 8 vCPUs (AMD EPYC)."]}